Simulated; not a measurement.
{"formula": "Mo3Te2Se2S2", "space_group": "P3m1", "property": "surface energy and work function", "of": {"face": "(0 0 0 1)", "terminations": ["S, with Mo at 1.51 Å, S at 3.02 Å and Te at 6.30 Å beneath it as cut", "Se, with Mo at 1.65 Å, Se at 3.30 Å and Te at 7.31 Å beneath it as cut"]}, "method": {"name": "r²SCAN+rVV10 on a slab", "program": "dft", "known_error": "In our r²SCAN tests, work functions were 0.2 eV too low on average and up to 0.7 (37 faces of 16 crystals), and five elements' mean surface energies within 21% of measurement; compounds' are untested."}, "notes": ["The surface stress is rough: in our test on one face of a metal, it went from 0.8 to 1.9 N/m with the mesh and the thickness.", "Layers, chains or molecules can stay where they began, with forces under the limit, so the outer atoms' moves are unsure.", "The cut breaks no bond between nearest neighbours.", "The slab's two sides differ, so its energy and stress are their means, and any pair of numbers is in the order of the terminations.", "The slab is bare and stoichiometric. A learned potential (PET-OMat) chose its cut, and r²SCAN+rVV10 relaxed it from the crystal's own positions, with its middle held. A reconstruction may have been missed, and no other thickness was tried.", "The values leave out spin–orbit coupling."], "caution": "The crystal's structure or ground state is in some doubt; see the notes after the results.", "values": {"mean_surface_energy_J_per_m2": 0.19, "cleavage_energy_meV_per_A2": 23.7, "work_function_eV": [5.16, 4.69], "mean_tensile_surface_stress_averaged_over_directions_N_per_m": 0.0, "outer_atoms_move_out_from_slab_middle_A": [{"S": 0.02}, {"Se": 0.04}]}, "structure": {"cell": {"a": 3.329, "c": 20.526}, "sites": [["Mo", "1a", 0, 0, 0], ["Mo", "1a", 0, 0, 0.3675], ["Mo", "1b", "1/3", "2/3", 0.6747], ["Te", "1b", "1/3", "2/3", 0.0916], ["Te", "1b", "1/3", "2/3", 0.9083], ["Se", "1b", "1/3", "2/3", 0.2872], ["Se", "1b", "1/3", "2/3", 0.4479], ["S", "1a", 0, 0, 0.6012], ["S", "1a", 0, 0, 0.7482]], "relaxed_in": "r²SCAN+rVV10", "starting_structure": "a calculated one from the Alexandria database", "slab": {"atoms": 9, "thickness_A": 20.5, "surface_cell": {"a": 3.33, "b": 3.33, "gamma": 120.0}}}, "ground_state": {"method": "r²SCAN+rVV10", "program": "dft", "energy_above_hull_meV_per_atom": 67, "magnetic_order": "none"}, "notes_on_the_results": {"notes": ["Another cut of this face gives 0.13 J/m², as the mean of its two sides.", "The remaining notes are on the crystal's structure and ground state.", "The ground state's bands, in r²SCAN+rVV10, touch or overlap only slightly, and that functional can close a real gap."]}, "run_times": {"this_property": ["The learned potential PET-OMat, first guess at the structure, which DFT may not use (9 atoms): 7 s on 4 vCPUs (AMD EPYC).", "The learned potential PET-OMat, screening and relaxations of candidate slabs (at most 112 atoms, 15 faces): 3.9 min on 16 vCPUs (Intel Xeon).", "r²SCAN+rVV10 relaxation in a fixed cell, 2 runs (9 atoms, 121 k-points, cell with vacuum): 8 s (4 steps) and 13 s (7 steps) on 16 vCPUs.", "r²SCAN+rVV10 single point, 2 runs (9 atoms, 289 k-points, cell with vacuum): 33 to 35 s each on 4 vCPUs (Intel Xeon).", "r²SCAN+rVV10 single point (9 atoms, 1,156 k-points): 17 s on 16 vCPUs (Intel Xeon).", "Together these used 78 vCPU-minutes.", "These runs were for 2 cuts of its faces together."]}}